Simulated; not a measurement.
{"formula": "C4H12Cl2CuN20", "space_group": "P4nc", "property": "magnetic ground state among collinear orders", "method": {"name": "r²SCAN+rVV10", "program": "dft", "known_error": "On insulators without a U in our tests, it told rightly whether a magnet has a net moment or is an antiferromagnet in 124 of 135, missed measured ordered moments by 0.4 μB on average, and gave an order to 9 of 22 that really have none. Its competing phases and elements may have used any of our builds. Put on one zero, their energies agreed within 0.13 meV per atom in nine of ten, but about one magnetic run in fifty ended in another state."}, "notes": ["The moments are spins alone, and a site's is that within a sphere whose radius is about 0.4 of its atom's shortest bond.", "A label such as N2 counts that element's sites, in the structure's order.", "r²SCAN binds monovalent Cu in halides too weakly against divalent Cu and the metal, by 0.3 to 0.5 eV for each Cu atom in our tests against measurement. So it makes the real CuCl, CuBr and CuI unstable, and halides with less Cu too stable.", "Without a U, the gap in r²SCAN+rVV10 of a compound with moments on an open d shell can be several times too narrow."], "caution": "Some of these results are doubtful; see the notes after them.", "structure": {"cell": {"a": 9.397, "c": 8.697}, "sites": [["Cu", "2a", 0, 0, -0.0029], ["C", "8c", 0.2203, 0.2312, 0.0614], ["N", "8c", 0.0651, 0.2897, 0.8872], ["N", "8c", 0.1037, 0.1855, 0.9871], ["N", "8c", 0.1055, 0.3489, 0.3957], ["N", "8c", 0.139, 0.2518, 0.5041], ["N", "8c", 0.1622, 0.7029, 0.1662], ["H", "8c", 0.0752, 0.7459, 0.2167], ["H", "8c", 0.0736, 0.1684, 0.5314], ["H", "8c", 0.1215, 0.7105, 0.7223], ["Cl", "2a", 0, 0, 0.2923], ["Cl", "2a", 0, 0, 0.6813]], "relaxed_in": "r²SCAN+rVV10", "starting_structure": "a measured one from the Crystallography Open Database"}, "values": {"magnetic_order": "ferromagnetic", "kind_of_order_is_decided_in_this_method": false, "net_moment_μB_per_formula_unit": 1.0, "magnetisation_T": 0.03, "site_moments_μB": {"Cu": 0.69, "N2": 0.05}, "list_of_orders": [{"order": "parallel spins", "energy_meV_per_magnetic_atom": 0}, {"order": "spins opposed in half of the Cu–Cu pairs at 7.94 Å", "energy_meV_per_magnetic_atom": 0.0}, {"order": "spins opposed in all of the Cu–Cu pairs at 7.94 Å", "energy_meV_per_magnetic_atom": 0.1}, {"order": "no moments", "energy_meV_per_magnetic_atom": 541}]}, "ground_state": {"method": "r²SCAN+rVV10", "program": "dft", "energy_above_hull_meV_per_atom": 229}, "notes_on_the_results": {"notes": ["By their coarse meshes of k-points, the list's energies can be several meV off.", "The magnetic order is undecided, since the lowest states are too close to rank with confidence. One of them has opposed spins and no net moment, and the values are for another. The spins lie 7.9 Å or more apart and hardly couple, so they would be paramagnetic at all but the lowest temperatures.", "This is the lowest state found from four collinear starts. The list's distances and energies, per Cu, are from rougher runs with fewer k-points, on the structure relaxed from parallel spins. In the rougher runs, an opposed order at 0.0 meV per Cu has a gap in r²SCAN+rVV10 that is 0.13 eV wider than parallel spins'. In the list, the state at +541 is a metal."]}}